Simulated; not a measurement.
{"formula": "Nb2CAs", "space_group": "P6_3/mmc", "property": "the phonon spectrum, its stability, and the vibrational entropy and zero-point energy", "method": {"name": "harmonic phonons, starting from the crystal as relaxed in r²SCAN", "program": "dft", "settings": {"functional": "r2SCAN"}, "run_in": "r²SCAN", "by_quantity": ["standard entropy: r²SCAN, harmonic, at 298 K", "heat capacity: r²SCAN, harmonic, at constant volume, at 298 K", "highest phonon at Γ without LO–TO splitting: r²SCAN, harmonic"], "in_general": "Force constants come from frozen waves, after relaxing the crystal again if the functional is another, and the LO–TO splitting from Born charges. Anharmonicity is left out, so a structure that heat keeps stable can have imaginary modes. Soft modes depend strongly on the cell, and therefore on the functional. Nine in ten simple crystals' entropies lie within 6% of measured ones (76 tests; CRC Handbook; Robie and Hemingway, 1995). The DFT code gives the forces and Born charges. Our own scripts find the force constants and frequencies at the calculated wavevectors. phonopy interpolates between them, and the scripts sum over its modes."}, "notes": ["Harmonic phonons with r²SCAN, by frozen waves at 4 distinct wavevectors, interpolated by phonopy from a superlattice that is at least 6 Å across. The electrons are smeared by 0.15 eV, which weakens any anomaly that comes from the Fermi surface.", "Dispersion: every mode's frequency in cm⁻¹ along three lines from Γ, in the reciprocal axes of the conventional cell, up to the wave that doubles the primitive cell. A point with * is interpolated. On a superlattice under 10 Å across, a low mode with * can be off by half or more, as one was in HfVGe."], "structure": {"cell": {"a": 3.344, "c": 11.877}, "sites": [["Nb", "4f", "1/3", "2/3", 0.5944], ["C", "2a", 0, 0, 0], ["As", "2c", "1/3", "2/3", 0.25]], "relaxed_in": "r²SCAN", "starting_structure": "a calculated one from the Materials Project"}, "values": {"has_no_imaginary_phonon_by_r²SCAN": true, "lowest_optical_phonon_at_Γ_(negative_if_imaginary)_by_r²SCAN_in_cm⁻¹": 113, "highest_phonon_at_Γ_without_the_LO_shift_by_r²SCAN_in_cm⁻¹": 597, "lowest_phonon_among_the_waves_that_double_the_cell_(negative_if_imaginary)_by_r²SCAN_in_cm⁻¹": 65, "most_imaginary_phonon_(negative_or_0_if_there_is_none)_by_r²SCAN_in_cm⁻¹": 0, "top_of_the_phonon_spectrum_by_r²SCAN_in_cm⁻¹": 597, "mean_phonon_frequency_by_r²SCAN_in_cm⁻¹": 285, "ratio_of_the_lowest_phonon_gap's_upper_edge_to_its_lower_(1_if_there_is_no_gap)_by_r²SCAN": 1.83, "zero-point_energy_by_r²SCAN_in_meV_per_atom": 53.0, "vibrational_entropy_at_298_K_by_r²SCAN_in_J/(K·mol_of_atoms)": 23.1, "harmonic_heat_capacity_at_298_K_by_r²SCAN_in_J/(K·mol_of_atoms)": 20.8}, "notes_on_the_results": {"notes": ["Stability: no mode is imaginary at the wavevectors that were calculated, and the interpolation finds none between them, though it can miss a weak instability to a uniform strain.", "At Γ the optical modes are at 113 (×2), 132 (×2), 156, 192, 193 (×2), 205 (×2), 233 (×2), 252, 276, 279, 527, 530, 589 (×2) and 597 (×2) cm⁻¹. No mode elsewhere is higher.", "On the zone's boundary, where a wave doubles the cell, the lowest mode at each point is 65 cm⁻¹ at A, 139 cm⁻¹ at M and 140 cm⁻¹ at L. The softest has 70% of its kinetic energy on Nb and 26% on As, and moves the atoms mostly perpendicular to c.", "Branches, with each element's share of their kinetic energy: 18 from 0 to 279 cm⁻¹ (65% Nb, 33% As); 2 from 509 to 530 cm⁻¹ (97% C); 4 from 579 to 597 cm⁻¹ (96% C). The widest gap between them spans 230 cm⁻¹. The lowest gap runs from 279 to 509 cm⁻¹, and the frequency of its upper edge is 1.83 times that of its lower edge.", "The mean frequency is 285 cm⁻¹. By element it is 195 for Nb, 548 for C and 203 for As. At 298 K the root-mean-square displacement along one axis, averaged over all directions, is 0.056 Å for Nb, 0.064 Å for C and 0.057 Å for As. On a superlattice under 10 Å across they may be off by 5% or more, since it has few of the long waves on which they rest.", "The zero-point energy is 53.0 meV per atom, and the vibrational free energy, with it, is 21 meV per atom at 298 K, −79 at 600 K and −267 at 1000 K. At 298 K the entropy is 23.1 and the heat capacity at constant volume 20.8 J/(K·mol of atoms), which is 84% of 3R. These leave out anharmonicity, thermal expansion and the electrons' part.", "Along (ζ, 0, 0), ζ = 0: 0 (×3), 113 (×2), 132 (×2), 156, 192, 193 (×2), 205 (×2), 233 (×2), 252, 276, 279, 527, 530, 589 (×2), 597 (×2); ζ = 1/8*: 52, 65, 78, 118, 120, 121, 137, 181, 192, 197, 201, 203, 204, 232, 233, 253, 274, 274, 524, 527, 587, 589, 595, 597; ζ = 1/4*: 97, 120, 124, 134, 136, 144, 147, 188, 195, 202, 203, 211, 216, 230, 231, 253, 260, 271, 518, 520, 583, 589, 591, 596; ζ = 3/8*: 127, 144, 152, 153, 153, 155, 180, 187, 190, 202, 207, 215, 223, 229, 241, 245, 253, 267, 513, 513, 580, 588, 589, 596; ζ = 1/2: 139, 154, 158, 158, 163, 166, 168, 194, 203, 204, 208, 218, 221, 227, 228, 255, 258, 261, 510, 511, 579, 587, 589, 595.", "Along (ζ, ζ, 0), ζ = 0: as above; ζ = 1/6*: 108, 128, 133, 139, 143, 155, 160, 186, 190, 202, 205, 213, 221, 231, 233, 251, 255, 270, 516, 517, 582, 589, 589, 596; ζ = 1/4*: 137, 151, 153, 163, 165, 171, 179, 192, 193, 200, 209, 214, 227, 239, 240, 244, 245, 262, 511, 512, 581, 587, 588, 594; ζ = 1/3*: 154, 154, 161 (×2), 169 (×2), 190 (×2), 197, 211 (×2), 215, 232, 233 (×2), 248, 251 (×2), 509, 511, 583 (×2), 590 (×2); ζ = 1/2: 139, 154, 158, 158, 163, 166, 168, 194, 203, 204, 208, 218, 221, 227, 228, 255, 258, 261, 510, 511, 579, 587, 589, 595.", "Along (0, 0, ζ), ζ = 0: as above; ζ = 1/8*: 16 (×2), 24, 107 (×2), 138 (×2), 149, 190 (×2), 199, 208 (×2), 233 (×2), 251, 275, 278, 527, 530, 589 (×2), 597 (×2); ζ = 1/4*: 33 (×2), 47, 94 (×2), 133, 147 (×2), 183 (×2), 211, 213 (×2), 230 (×2), 248, 273, 275, 527, 529, 590 (×2), 596 (×2); ζ = 3/8*: 49 (×2), 71, 80 (×2), 114, 157 (×2), 175 (×2), 218 (×2), 223, 227 (×2), 243, 271, 273, 528, 529, 591 (×2), 594 (×2); ζ = 1/2: 65 (×4), 93 (×2), 166 (×4), 223 (×4), 234 (×2), 271 (×2), 528 (×2), 593 (×4)."]}, "run_times": {"this_calculation": ["r²SCAN single point (8 atoms, 1,536 k-points): 21 s on 4 vCPUs (Intel Xeon).", "r²SCAN single point, 17 runs: from 28 s (8 atoms, 1,536 k-points) to 2.1 min (16 atoms, 768 k-points) on 16 vCPUs, summing to 21 min.", "phonopy, phonon spectrum and thermal properties from given force constants (8 atoms): 1 s on 4 vCPUs (AMD EPYC).", "phonopy, phonon dispersion from given force constants (8 atoms): 1 s on 4 vCPUs (AMD EPYC).", "Together these used 5.5 vCPU-hours."]}}